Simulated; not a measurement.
{"fragment": "Hf(NH3)Cl4", "formula": "HfH3NCl4", "face": "HfN(100)", "about": "Part of a network of reactions for the thermal atomic layer deposition of HfN on itself. The slab was cut from the crystal at rev-vdW-DF2's lattice (a = 4.529 Å), and is 6.9 Å thick, with its lowest 50% of atoms held and Hf and N outermost. In rev-vdW-DF2 it had the lowest surface energy of 6 endings with the film's own formula, of 6 low-index faces that aren't polar, each in its smallest cell. In rev-vdW-DF2's tests of this slab with Cl, CO and an adatom, a finer k-mesh than the energies' moved an energy of adsorption by up to 0.02 eV (1.1%), a wider cell (where the site was the same) by 0.01 eV (0.6%), and more held layers by 0.07 eV (3.0%), where the percentages are of those energies' mean size. Its low work function can bring the program's warning of density in the vacuum, but 7.5 Å more vacuum moved the energies of NH₃, NH₂ and Br by at most 0.001 eV (0.1% of their binding). Vibrations are taken on a rigid slab, so by the reduced mass the stretch of a bond to one of its N, other than H's, can be a quarter or more too low.", "method": "Plane-wave PAW DFT. rev-vdW-DF2 made the structures and vibrations, from starts that learned potentials proposed, and r²SCAN+rVV10, optB88-vdW and RPBE are single points on those structures. optB88-vdW is close kin to rev-vdW-DF2, so their agreement shows little, and RPBE has no dispersion, so it binds large fragments too weakly. A star marks what is adsorbed. Each fragment is alone in its cell on a clean face, where a film that grows is crowded and rough. Energies are electronic, with no zero-point energy unless they say so. The slab is Hf40N40, with its lowest 40 atoms held, in a cell of 1.03 nm² by 25 Å, with a dipole correction. Its k-mesh is 2×2 shifted for structures and 3×3 for energies, which are extrapolated from a Gaussian smearing of 0.2 eV. Each energy had a search for lower electronic states. rev-vdW-DF2's also tested for a magnet, and the other methods have spin only where it found one. Free molecules and solids were relaxed in rev-vdW-DF2 too, in cells and meshes of their own, and each method has one cutoff for them and the slab. Atoms count as bonded within 1.22 times the sum of their covalent radii plus 0.1 Å, and hollows of different stacking aren't told apart. Wavenumbers are with the slab held still, so by the reduced mass the stretch of a bond to one of its atoms is too low, by up to about half where that atom is much the lighter.", "search": "The learned potential PET-MAD relaxed 112 starts, which were made by docking it at random sites. It then tried 96 changes to the lowest. Another learned potential relaxed 144 more starts. DFT relaxed 2 of the proposed structures.", "known_errors": ["Against 9 binding energies of H, O and small molecules on Ru, Rh and Ir, derived from measurements, the mean absolute error was 0.33 eV (29% of the mean size) in rev-vdW-DF2, 0.49 (43%) in r²SCAN+rVV10, 0.33 (29%) in optB88-vdW and 0.29 (25%) in RPBE. In rev-vdW-DF2, all of them were too strong. RPBE's error is mostly that of NH₃ and two alkanes, which it binds too weakly or not at all. In rev-vdW-DF2, 7 differences between them of over 0.2 eV (0.61 on average) were 25% off, and 100% had the right sign. So rev-vdW-DF2 missed our pass mark (0.2 eV and 25%, with differences under 50% off and 85% right in sign). Trends between faces are barely tested. No measured case had a halogen, a precursor or a large ligand, or was on Mo or a compound.", "In all 26 whole reactions that were checked against tabulated enthalpies (of metal halides, carbonyls and RuO₄), all four methods put the way from the gaseous precursor to the film too far uphill, by a mean 1.6 to 1.9 eV a molecule (47% to 57% of the mean size). Their spread doesn't show this error, and how it's shared among the steps is unknown.", "A random 75 early fragments were searched again, about three times as hard and from another seed. In rev-vdW-DF2 that found a state over 0.1 eV lower (3% of a mean formation energy) in 6 of them, by at most 0.8 eV. The larger ones among them had had about 50 to 65 starts on PET-MAD, where later ones have 112."], "formation_energy_eV": {"reaction": "Hf(solid) + 4 HCl(g) + NH3(g) → Hf(NH3)Cl4* + 2 H2(g)", "rev-vdW-DF2": -11.09, "r²SCAN+rVV10": -12.13, "optB88-vdW": -11.58, "RPBE": -8.9, "range": "3.23 eV, 30% of their mean size (1.04 eV without RPBE)", "signs": "agree"}, "in_rev-vdW-DF2": {"bonded": "Hf to 4 Hf and 1 N; Cl to 1 Hf (×4)", "bonds_to_the_slab_Å": {"Hf1–N(s)": [2.2], "Hf1–Hf(s)": [3.2, 3.2, 3.2, 3.2], "Cl2–Hf(s)": [2.6], "Cl3–Hf(s)": [2.6], "Cl4–Hf(s)": [2.61], "Cl5–Hf(s)": [2.6]}, "own_bonds_Å": {"Hf1–Cl2": 2.53, "Hf1–Cl3": 2.53, "Hf1–Cl4": 2.53, "Hf1–Cl5": 2.53, "Hf1–N6": 2.4, "N6–H7": 1.02, "N6–H8": 1.02, "N6–H9": 1.02}, "bader_charge_e": -0.93, "bader_charges_e": {"Hf1": 1.89, "Cl2": -0.72, "Cl3": -0.72, "Cl4": -0.72, "Cl5": -0.72, "N6": -1.06, "H7": 0.38, "H8": 0.38, "H9": 0.38}, "work_function_eV": {"clean": 2.87, "with_it": 2.46}, "d_band_centre_of_the_bonded_atoms_when_clean_eV": 1.44, "largest_move_of_a_slab_atom_Å": 0.14, "wavenumbers_cm-1": "19 58 58 74 110 111 120 123 129 144 194 200 200 213 250 258 258 266 317 553 556 1169 1596 1604 3343 3451 3457", "poses_and_their_eV_above_it_on_the_structures_mesh": [["Hf to 4 Hf and 1 N; Cl to 1 Hf (×4)", 0.0], ["Hf to 4 Hf and 1 N; Cl to 1 Hf (×3); N to 1 Hf", 1.09]], "structure_Å": "Hf1 0.00 0.00 2.22; Cl2 2.24 -1.12 2.58; Cl3 1.12 2.24 2.58; Cl4 -1.12 -2.24 2.58; Cl5 -2.24 1.11 2.58; N6 0.00 0.03 4.62; H7 -0.39 0.91 4.97; H8 -0.57 -0.74 5.00; H9 0.95 -0.07 4.99; Hf(s) -1.02 -2.05 -0.02; Hf(s) 1.02 2.04 -0.02; Hf(s) -2.05 1.02 -0.02; Hf(s) 2.05 -1.03 -0.02; N(s) 0.00 0.00 0.02"}, "run_times": ["a search for a fragment's poses with the learned potential PET-MAD (89 atoms): 410 s on 16 vCPUs (AMD EPYC).", "relaxations with a learned potential, and not DFT (89 atoms): 25 s on one shared H100.", "rev-vdW-DF2 relaxation of a slab, 3 runs (80 to 89 atoms): 41 to 1,059 s each on 16 vCPUs (AMD EPYC, Intel Xeon).", "rev-vdW-DF2 single point on a slab, with a search for lower electronic states, 3 runs (80 to 89 atoms): 50 to 1,011 s each on 16 vCPUs (AMD EPYC, Intel Xeon).", "r²SCAN+rVV10 single point on a slab, with a search for lower electronic states, 2 runs (80 to 89 atoms): 185 to 242 s each on 16 vCPUs (AMD EPYC).", "optB88-vdW single point on a slab, with a search for lower electronic states, 2 runs (80 to 89 atoms): 68 to 148 s each on 16 vCPUs (AMD EPYC, Intel Xeon).", "RPBE single point on a slab, with a search for lower electronic states, 2 runs (80 to 89 atoms): 60 to 121 s each on 16 vCPUs (AMD EPYC, Intel Xeon).", "rev-vdW-DF2 force constants of an adsorbate by finite differences in the DFT code, 2 runs (89 atoms): 402 to 741 s each on 16 vCPUs (AMD EPYC)."]}